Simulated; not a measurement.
{"formula": "RbY5Se8", "space_group": "C2/m", "property": "electric field gradients and quadrupole couplings", "method": {"name": "r²SCAN+rVV10", "program": "dft", "known_error": "In our tests on 74 crystals, 83 quadrupole couplings of various elements lay typically 10% from the measured ones, and within 25% four times in five, though small ones can be far off."}, "notes": ["The gradients are for atoms at rest. Vzz is the tensor's principal value of largest size. A coupling is the size of eQVzz/h, for the isotope's tabulated quadrupole moment Q (Stone, IAEA, INDC(NDS)-0833, 2021). A site's number counts its element's sites in the structure's order.", "The remaining notes are on the crystal's structure and ground state.", "The gap in r²SCAN+rVV10 is typically 20 to 30% too narrow, by our tests."], "caution": "Some of these results are doubtful; see the notes after them.", "structure": {"cell": {"a": 21.11, "b": 4.123, "c": 9.898, "beta": 103.95}, "sites": [["Rb", "2a", 0, 0, 0], ["Y", "2d", 0, 0.5, 0.5], ["Y", "4i", 0.1549, 0, 0.4481], ["Y", "4i", 0.2021, 0, 0.8424], ["Se", "4i", 0.0776, 0, 0.6504], ["Se", "4i", 0.2717, 0, 0.3545], ["Se", "4i", 0.3321, 0, -0.0002], ["Se", "4i", 0.4202, 0, 0.6981]], "relaxed_in": "r²SCAN+rVV10", "starting_structure": "a calculated one from the Alexandria database"}, "values": {"sites": {"Rb": {"Vzz_1e21_V_per_m2": -3.36, "asymmetry": 0.72, "Vzz_axis": "at 34° to its shortest bond (to Se)", "isotope": "87Rb", "quadrupole_coupling_size_MHz": 10.8, "highest_NQR_line_MHz": 5.87}, "Y1": {"Vzz_1e21_V_per_m2": 0.124, "asymmetry": 0.09}, "Y2": {"Vzz_1e21_V_per_m2": 2.17, "asymmetry": 0.74}, "Y3": {"Vzz_1e21_V_per_m2": 2.25, "asymmetry": 0.99}, "Se1": {"Vzz_1e21_V_per_m2": -3.73, "asymmetry": 0.37}, "Se2": {"Vzz_1e21_V_per_m2": 5.55, "asymmetry": 0.97}, "Se3": {"Vzz_1e21_V_per_m2": 2.38, "asymmetry": 0.07}, "Se4": {"Vzz_1e21_V_per_m2": 1.98, "asymmetry": 0.68}}}, "ground_state": {"method": "r²SCAN+rVV10", "program": "dft", "energy_above_hull_meV_per_atom": 19, "magnetic_order": "none"}, "notes_on_the_results": {"notes": ["Where the asymmetry is near 1, Vzz's sign and axis say little."]}, "run_times": {"this_property": ["r²SCAN+rVV10 single point with electric field gradients (14 atoms, 108 k-points): 14 s on 16 vCPUs (Intel Xeon)."]}}